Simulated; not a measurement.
{"formula": "Cr5Ta3N4", "space_group": "P4mm", "property": "band gap", "method": {"name": "HSE06, without phonons or spin–orbit coupling", "program": "dft", "known_error": "In our tests HSE06 left no gap in two magnets that are measured to have one of about 1 eV or more."}, "notes": ["The calculation keeps the crystal's symmetry, so it could miss a gap that needs orbitals or charges to order, or atoms to pair.", "Spin–orbit coupling, which is left out, can open a gap in a partly filled 4d or 5d shell.", "The remaining notes are on the crystal's structure and ground state.", "r²SCAN can give a metal moments that are too large, or that the real one lacks, and can choose the wrong order.", "r²SCAN puts the magnetic metals Cr, Fe and Co too low in energy beside many of their compounds, so this crystal's energy above the hull may be too high."], "caution": "The crystal's structure or ground state is in some doubt; see the notes after the results.", "values": {"band_gap_eV": 0.0}, "structure": {"cell": {"a": 2.997, "c": 14.641}, "sites": [["Cr", "1a", 0, 0, 0], ["Cr", "1a", 0, 0, 0.2088], ["Cr", "1a", 0, 0, 0.4938], ["Cr", "1b", 0.5, 0.5, 0.0894], ["Cr", "1b", 0.5, 0.5, 0.5822], ["Ta", "1a", 0, 0, 0.7], ["Ta", "1b", 0.5, 0.5, 0.3722], ["Ta", "1b", 0.5, 0.5, 0.8811], ["N", "1a", 0, 0, 0.3532], ["N", "1a", 0, 0, 0.8578], ["N", "1b", 0.5, 0.5, 0.2213], ["N", "1b", 0.5, 0.5, 0.7244]], "relaxed_in": "r²SCAN", "starting_structure": "a calculated one from the Materials Project"}, "ground_state": {"method": "r²SCAN", "program": "dft", "energy_above_hull_meV_per_atom": 69, "band_gap_eV": 0.0, "band_gap_with_spin_orbit_eV": 0.0, "magnetic_order": "ferrimagnetic", "kind_of_order_is_decided_in_this_method": false}, "notes_on_the_results": {"notes": ["Neither spin has a gap at the Fermi level in HSE06.", "The remaining notes are on the crystal's structure and ground state.", "The magnetic order is undecided, since the lowest states are too close to rank with confidence."]}, "run_times": {"this_property": ["HSE06 single point with band energies, 2 runs (12 atoms, 162 k-points, bands at 7 k-points, spin-polarised): 85 s to 2.1 min each on 16 vCPUs (AMD EPYC).", "PBEsol+U single point, 6 runs (12 atoms, 25 k-points, spin-polarised): 7 to 10 s each on 4 vCPUs (AMD EPYC), summing to 53 s.", "PBEsol+U search for the lowest filling of the orbitals (12 atoms, 25 k-points, spin-polarised, light settings): 53 s on 4 vCPUs (AMD EPYC).", "Together these used 64 vCPU-minutes."]}}